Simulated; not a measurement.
{"formula": "NaTaO3", "space_group": "P4/mbm", "property": "electric field gradients and quadrupole couplings", "method": {"name": "r²SCAN", "program": "dft", "known_error": "In our tests on 74 crystals, 83 quadrupole couplings of various elements lay typically 10% from the measured ones, and within 25% four times in five, though small ones can be far off."}, "notes": ["The gradients are for atoms at rest. Vzz is the tensor's principal value of largest size. A coupling is the size of eQVzz/h, for the isotope's tabulated quadrupole moment Q (Stone, IAEA, INDC(NDS)-0833, 2021). A site's number counts its element's sites in the structure's order.", "Spin–orbit coupling is left out, which can move the gradients at and beside Ta. In our tests it moved some heavy elements' by next to nothing, and Bi's in Bi₂Se₃ by over half.", "The remaining notes are on the crystal's structure and ground state.", "A real form can lie above another if it is made at high pressure or temperature. DFT can also misrank two forms, as r²SCAN puts rutile above anatase, and hcp Co above bcc.", "The gap in r²SCAN is typically 20 to 30% too narrow, by our tests.", "With spin–orbit coupling a gap in r²SCAN is usually too narrow, so it needn't be nearer the real one than the gap without."], "values": {"sites": {"Na": {"Vzz_1e21_V_per_m2": 1.07, "asymmetry": 0.43, "Vzz_axis": "at right angles to c", "isotope": "23Na", "quadrupole_coupling_size_MHz": 2.69, "highest_NQR_line_MHz": 1.38}, "Ta": {"Vzz_1e21_V_per_m2": 0.56, "asymmetry": 0.0, "isotope": "181Ta", "quadrupole_coupling_size_MHz": 43.1, "highest_NQR_line_MHz": 9.24}, "O1": {"Vzz_1e21_V_per_m2": 1.52, "asymmetry": 0.0, "isotope": "17O", "quadrupole_coupling_size_MHz": 0.942, "highest_NQR_line_MHz": 0.283}, "O2": {"Vzz_1e21_V_per_m2": 1.63, "asymmetry": 0.24, "isotope": "17O", "quadrupole_coupling_size_MHz": 1.01, "highest_NQR_line_MHz": 0.299}}}, "structure": {"cell": {"a": 5.48, "c": 3.955}, "sites": [["Na", "2c", 0, 0.5, 0.5], ["Ta", "2a", 0, 0, 0], ["O", "2b", 0, 0, 0.5], ["O", "4g", 0.1984, 0.6984, 0]], "relaxed_in": "r²SCAN", "starting_structure": "a measured one from the Crystallography Open Database"}, "ground_state": {"method": "r²SCAN", "program": "dft", "energy_above_hull_meV_per_atom": 8, "magnetic_order": "none"}, "notes_on_the_results": {"notes": ["The remaining notes are on the crystal's structure and ground state.", "The crystal lies 8 meV per atom above another structure of this formula, a measured one (COD 2310716) in space group Pnma."]}, "run_times": {"this_property": ["r²SCAN single point with electric field gradients (10 atoms, 300 k-points): 7 s on 4 vCPUs (AMD EPYC)."]}}